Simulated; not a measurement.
{"formula": "Nd2Zr2O7", "space_group": "Fd-3m", "property": "phonon spectrum", "method": {"name": "harmonic phonons by finite displacements in r²SCAN", "program": "Our DFT code for the forces and phonopy 4.13 for the interpolation, with our own scripts for the force constants and sums", "known_error": "In our tests of r²SCAN on insulators without moments, the highest optical frequency at Γ, without any longitudinal shift, was typically 1.3% from the measured one (91 crystals) and the entropy at 298 K 1.2% (62), with nine in ten within about 6 and 4%, but one soft polar mode was 30% too low."}, "notes": ["The force constants are from frozen waves at 3 distinct wavevectors, on a superlattice that is at least 15 Å across.", "The LO–TO splitting is from Born charges and ε∞ found by perturbation theory in our DFT code with r²SCAN.", "The sums over the modes are given whether or not the crystal survives to each temperature, and leave out anharmonicity and thermal expansion.", "The sums also lack the part of the 4f electrons that are held in the core.", "An instability between the calculated wavevectors could be missed, as could a weak one to a uniform strain.", "The Debye temperature is that of a Debye spectrum with the same mean frequency, and can lie far from the usual one, which rests on the sound waves.", "The dispersion's lines are in the reciprocal axes of the conventional cell, and run from Γ up to the wave that doubles the primitive cell. A point with * is interpolated, which is least sure for the lowest branches, and can make a real mode imaginary. At ζ = 0 the longitudinal modes have their shift for that direction.", "Our tests of these vibrations against measurement had no crystal with a partly filled 4f shell in the core.", "The remaining notes are on the crystal's structure and ground state.", "Nd is calculated as trivalent, with its 4f electrons held in the core, so their moment and levels are left out. Its PAW file is pslibrary's, regenerated with an added f projector that was set by agreement with VASP.", "The gap in r²SCAN is usually too narrow, but the 4f levels that are left out, above all Pr's and Tb's, can really lie inside a wide gap, and make the real one narrower still."], "caution": "The crystal's structure or ground state is in some doubt; see the notes after the results.", "values": {"has_imaginary_modes": false, "highest_frequency_cm-1": 763, "optical_frequencies_at_gamma_cm-1": [44, 44, 44, 85, 85, 93, 93, 93, 123, 123, 123, 132, 132, 132, 133, 133, 191, 191, 191, 216, 216, 216, 238, 250, 250, 250, 287, 287, 287, 293, 307, 307, 307, 325, 325, 327, 327, 327, 361, 385, 385, 385, 387, 387, 411, 411, 411, 490, 497, 497, 497, 532, 532, 532, 559, 559, 559, 563, 563, 563, 752, 752, 752], "frequencies_at_zone_boundary_cm-1": {"L": [46, 61, 61, 68, 68, 89, 89, 104, 104, 118, 124, 124, 126, 146, 146, 155, 175, 175, 181, 186, 186, 189, 189, 200, 207, 228, 251, 268, 268, 275, 275, 286, 286, 302, 302, 306, 330, 330, 341, 341, 364, 364, 365, 399, 399, 400, 402, 402, 414, 422, 461, 461, 523, 536, 536, 546, 559, 562, 570, 570, 570, 570, 665, 752, 753, 753], "X": [56, 56, 68, 68, 79, 79, 96, 96, 118, 118, 124, 124, 162, 162, 163, 163, 170, 170, 175, 175, 183, 183, 191, 191, 236, 236, 246, 246, 267, 267, 271, 271, 299, 299, 318, 318, 339, 339, 340, 340, 346, 346, 382, 382, 395, 395, 404, 404, 420, 420, 456, 456, 527, 527, 545, 545, 559, 559, 573, 573, 574, 574, 711, 711, 758, 758]}, "dispersion_cm-1": {"(ζ, 0, 0)": {"ζ = 0": [0, 0, 0, 44, 44, 44, 85, 85, 93, 93, 98, 123, 123, 132, 132, 132, 133, 133, 138, 191, 191, 215, 216, 216, 236, 238, 250, 250, 250, 287, 287, 287, 293, 307, 307, 307, 325, 325, 327, 327, 361, 384, 385, 385, 387, 387, 411, 411, 411, 465, 490, 497, 497, 532, 532, 532, 559, 559, 559, 563, 563, 563, 667, 752, 752, 752], "ζ = 1/2*": [49, 49, 54, 57, 57, 80, 94, 101, 101, 101, 123, 123, 129, 143, 143, 146, 150, 154, 156, 184, 184, 196, 196, 214, 222, 236, 258, 262, 262, 277, 283, 285, 295, 295, 314, 314, 321, 327, 327, 331, 363, 371, 376, 391, 391, 392, 403, 403, 419, 435, 475, 475, 524, 531, 531, 540, 559, 562, 567, 567, 569, 569, 676, 743, 755, 755], "ζ = 1": [56, 56, 68, 68, 79, 79, 96, 96, 118, 118, 124, 124, 162, 162, 163, 163, 170, 170, 175, 175, 183, 183, 191, 191, 236, 236, 246, 246, 267, 267, 271, 271, 299, 299, 318, 318, 339, 339, 340, 340, 346, 346, 382, 382, 395, 395, 404, 404, 420, 420, 456, 456, 527, 527, 545, 545, 559, 559, 573, 573, 574, 574, 711, 711, 758, 758]}, "(ζ, ζ, 0)": {"ζ = 0": [0, 0, 0, 44, 44, 44, 85, 85, 93, 93, 98, 123, 123, 132, 132, 132, 133, 133, 138, 191, 191, 215, 216, 216, 236, 238, 250, 250, 250, 287, 287, 287, 293, 307, 307, 307, 325, 325, 327, 327, 361, 384, 385, 385, 387, 387, 411, 411, 411, 465, 490, 497, 497, 532, 532, 532, 559, 559, 559, 563, 563, 563, 667, 752, 752, 752], "ζ = 1/2*": [50, 59, 60, 65, 71, 81, 90, 108, 110, 117, 124, 124, 141, 144, 144, 153, 162, 162, 171, 179, 184, 193, 201, 211, 224, 232, 250, 254, 263, 273, 280, 290, 291, 295, 301, 322, 323, 333, 339, 340, 357, 359, 375, 388, 397, 399, 402, 404, 417, 422, 463, 466, 526, 534, 536, 541, 559, 562, 570, 570, 571, 572, 676, 737, 754, 761], "ζ = 1": [56, 56, 68, 68, 79, 79, 96, 96, 118, 118, 124, 124, 162, 162, 163, 163, 170, 170, 175, 175, 183, 183, 191, 191, 236, 236, 246, 246, 267, 267, 271, 271, 299, 299, 318, 318, 339, 339, 340, 340, 346, 346, 382, 382, 395, 395, 404, 404, 420, 420, 456, 456, 527, 527, 545, 545, 559, 559, 573, 573, 574, 574, 711, 711, 758, 758]}, "(ζ, ζ, ζ)": {"ζ = 0": [0, 0, 0, 44, 44, 44, 85, 85, 93, 93, 98, 123, 123, 132, 132, 132, 133, 133, 138, 191, 191, 215, 216, 216, 236, 238, 250, 250, 250, 287, 287, 287, 293, 307, 307, 307, 325, 325, 327, 327, 361, 384, 385, 385, 387, 387, 411, 411, 411, 465, 490, 497, 497, 532, 532, 532, 559, 559, 559, 563, 563, 563, 667, 752, 752, 752], "ζ = 1/4*": [45, 45, 45, 57, 57, 86, 88, 88, 99, 99, 123, 123, 123, 129, 139, 139, 148, 155, 155, 191, 191, 196, 196, 223, 228, 233, 237, 264, 264, 282, 286, 286, 293, 299, 306, 306, 328, 328, 332, 332, 365, 373, 373, 390, 390, 393, 408, 408, 413, 437, 480, 480, 515, 534, 534, 536, 559, 562, 565, 565, 567, 567, 667, 752, 753, 753], "ζ = 1/2": [46, 61, 61, 68, 68, 89, 89, 104, 104, 118, 124, 124, 126, 146, 146, 155, 175, 175, 181, 186, 186, 189, 189, 200, 207, 228, 251, 268, 268, 275, 275, 286, 286, 302, 302, 306, 330, 330, 341, 341, 364, 364, 365, 399, 399, 400, 402, 402, 414, 422, 461, 461, 523, 536, 536, 546, 559, 562, 570, 570, 570, 570, 665, 752, 753, 753]}}, "density_of_states": {"bin_width_cm-1": 40, "percent_of_modes": [0, 8, 7, 10, 10, 4, 7, 8, 8, 7, 6, 3, 0, 7, 7, 0, 1, 1, 4, 1]}, "mean_frequency_cm-1": 319, "mean_frequency_by_element_cm-1": {"Nd": 119, "Zr": 220, "O": 403}, "debye_temperature_of_the_mean_frequency_K": 611, "widest_gap_cm-1": 91, "branch_groups": [{"branches": 56, "range_cm-1": [0, 546], "kinetic_energy_percent": {"O": 57, "Nd": 21, "Zr": 21}}, {"branches": 6, "range_cm-1": [559, 574], "kinetic_energy_percent": {"O": 99}}, {"branches": 4, "range_cm-1": [665, 763], "kinetic_energy_percent": {"O": 96}}], "zero_point_energy_meV_per_atom": 59.2, "vibrational_free_energy_meV_per_atom": {"50 K": 59, "100 K": 57, "200 K": 46, "298 K": 27, "600 K": -69, "1000 K": -253}, "vibrational_entropy_J_per_K_mol_atoms": {"50 K": 1.9, "100 K": 6.2, "200 K": 15.0, "298 K": 22.3, "600 K": 37.7, "1000 K": 49.9}, "isochoric_heat_capacity_J_per_K_mol_atoms": {"50 K": 3.8, "100 K": 9.1, "200 K": 16.4, "298 K": 20.0, "600 K": 23.4, "1000 K": 24.4}, "isochoric_specific_heat_at_298_K_J_per_g_K": 0.377, "mean_on_site_force_constant_N_per_m": {"Nd": 178, "Zr": 332, "O": 180}, "rms_displacement_along_one_axis_at_298_K_Å": {"Nd": 0.088, "Zr": 0.061, "O": 0.081}, "rms_displacement_along_one_axis_at_0_K_Å": {"Nd": 0.036, "Zr": 0.033, "O": 0.057}}, "measured": ["Measured: Debye temperature 514 K (pyrochlore, powder, calorimetric, heat capacity).", "Measured: heat capacity 223.39 J/(mol K) (298 K)."], "structure": {"origin_choice": 2, "cell": {"a": 10.709}, "sites": [["Nd", "16c", 0, 0, 0], ["Zr", "16d", 0.5, 0.5, 0.5], ["O", "8a", 0.125, 0.125, 0.125], ["O", "48f", 0.4157, 0.125, 0.125]], "relaxed_in": "r²SCAN", "starting_structure": "a measured one from the Crystallography Open Database"}, "ground_state": {"method": "r²SCAN", "program": "our DFT code", "energy_above_hull_meV_per_atom": 0, "magnetic_order_without_4f_moments": "none"}, "notes_on_the_results": {"notes": ["The optical frequencies at Γ are without the shift of the longitudinal modes, which takes none above the highest.", "The zone's boundary is listed only where a wave doubles the cell. The softest mode there has 100% of its kinetic energy on Nd, and moves the atoms mostly across the wavevector. Nd moves furthest.", "The remaining notes are on the crystal's structure and ground state.", "Learned potentials relaxed some other structures of this formula and put them higher, and DFT didn't calculate them, so one may still be lower."]}, "run_times": {"this_property": ["Our DFT code, r²SCAN single point (22 atoms, 4×4×4 k-mesh): 13 s on 4 vCPUs (AMD EPYC).", "Our DFT code, r²SCAN single point, 19 runs: from 11 s (22 atoms, 4×4×4 k-mesh) to 98 s (44 atoms, 32 k-points) on 16 vCPUs, summing to 10 min.", "Our DFT code, r²SCAN DFPT permittivity and Born charges with their ground state (22 atoms, 3×3×3 k-mesh, 4×4×4 k-mesh for the field's response in a reduced basis): 93 s on 16 vCPUs (Intel Xeon).", "phonopy, phonon spectrum and thermal properties from given force constants (22 atoms): 7 s on 4 vCPUs (Intel Xeon).", "phonopy, phonon density of states from given force constants (22 atoms): 2 s on 4 vCPUs (Intel Xeon).", "phonopy, phonon dispersion from given force constants (22 atoms): 2 s on 4 vCPUs (AMD EPYC).", "Together these used 3.1 vCPU-hours."]}}